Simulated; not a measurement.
{"formula": "C8H17NO2", "space_group": "P2_1", "property": "electric field gradients and quadrupole couplings", "method": {"name": "r²SCAN+rVV10", "program": "dft", "known_error": "In our tests on 74 crystals, 83 quadrupole couplings of various elements lay typically 10% from the measured ones, and within 25% four times in five, though small ones can be far off."}, "notes": ["The gradients are for atoms at rest. Vzz is the tensor's principal value of largest size. A coupling is the size of eQVzz/h, for the isotope's tabulated quadrupole moment Q (Stone, IAEA, INDC(NDS)-0833, 2021). A site's number counts its element's sites in the structure's order.", "Our tests had no ²H, and no ¹⁴N in a molecule. Where water or a CH₃, NH₃ or NH₄ group turns, a measured coupling is an average, and can be far smaller.", "The remaining notes are on the crystal's structure and ground state.", "In a crystal of molecules, the gap in r²SCAN+rVV10 was typically 35 to 45% narrower than by G₀W₀ in our tests."], "caution": "Some of these results are doubtful; see the notes after them.", "values": {"sites": {"C1": {"Vzz_1e21_V_per_m2": 0.79, "asymmetry": 0.39}, "C2": {"Vzz_1e21_V_per_m2": 0.78, "asymmetry": 0.56}, "C3": {"Vzz_1e21_V_per_m2": 3.46, "asymmetry": 0.13}, "C4": {"Vzz_1e21_V_per_m2": 0.88, "asymmetry": 0.78}, "C5": {"Vzz_1e21_V_per_m2": 3.54, "asymmetry": 0.18}, "C6": {"Vzz_1e21_V_per_m2": 3.61, "asymmetry": 0.17}, "C7": {"Vzz_1e21_V_per_m2": 0.54, "asymmetry": 0.37}, "C8": {"Vzz_1e21_V_per_m2": 0.53, "asymmetry": 0.33}, "H1": {"Vzz_1e21_V_per_m2": 2.82, "asymmetry": 0.03, "isotope": "2H", "quadrupole_coupling_size_MHz": 0.195, "highest_NQR_line_MHz": 0.147}, "H2": {"Vzz_1e21_V_per_m2": 1.72, "asymmetry": 0.06, "isotope": "2H", "quadrupole_coupling_size_MHz": 0.119, "highest_NQR_line_MHz": 0.091}, "H3": {"Vzz_1e21_V_per_m2": 2.81, "asymmetry": 0.03, "isotope": "2H", "quadrupole_coupling_size_MHz": 0.195, "highest_NQR_line_MHz": 0.148}, "H4": {"Vzz_1e21_V_per_m2": 2.76, "asymmetry": 0.04, "isotope": "2H", "quadrupole_coupling_size_MHz": 0.191, "highest_NQR_line_MHz": 0.145}, "H5": {"Vzz_1e21_V_per_m2": 2.8, "asymmetry": 0.03, "isotope": "2H", "quadrupole_coupling_size_MHz": 0.193, "highest_NQR_line_MHz": 0.147}, "H6": {"Vzz_1e21_V_per_m2": 2.79, "asymmetry": 0.05, "isotope": "2H", "quadrupole_coupling_size_MHz": 0.193, "highest_NQR_line_MHz": 0.147}, "H7": {"Vzz_1e21_V_per_m2": 2.82, "asymmetry": 0.04, "isotope": "2H", "quadrupole_coupling_size_MHz": 0.195, "highest_NQR_line_MHz": 0.148}, "H8": {"Vzz_1e21_V_per_m2": 2.63, "asymmetry": 0.04, "isotope": "2H", "quadrupole_coupling_size_MHz": 0.182, "highest_NQR_line_MHz": 0.138}, "H9": {"Vzz_1e21_V_per_m2": 2.69, "asymmetry": 0.1, "isotope": "2H", "quadrupole_coupling_size_MHz": 0.186, "highest_NQR_line_MHz": 0.144}, "H10": {"Vzz_1e21_V_per_m2": 2.63, "asymmetry": 0.08, "isotope": "2H", "quadrupole_coupling_size_MHz": 0.182, "highest_NQR_line_MHz": 0.14}, "H11": {"Vzz_1e21_V_per_m2": 2.82, "asymmetry": 0.04, "isotope": "2H", "quadrupole_coupling_size_MHz": 0.195, "highest_NQR_line_MHz": 0.148}, "H12": {"Vzz_1e21_V_per_m2": 2.66, "asymmetry": 0.07, "isotope": "2H", "quadrupole_coupling_size_MHz": 0.184, "highest_NQR_line_MHz": 0.141}, "H13": {"Vzz_1e21_V_per_m2": 2.82, "asymmetry": 0.03, "isotope": "2H", "quadrupole_coupling_size_MHz": 0.195, "highest_NQR_line_MHz": 0.147}, "H14": {"Vzz_1e21_V_per_m2": 2.81, "asymmetry": 0.04, "isotope": "2H", "quadrupole_coupling_size_MHz": 0.194, "highest_NQR_line_MHz": 0.148}, "H15": {"Vzz_1e21_V_per_m2": 2.85, "asymmetry": 0.03, "isotope": "2H", "quadrupole_coupling_size_MHz": 0.197, "highest_NQR_line_MHz": 0.149}, "H16": {"Vzz_1e21_V_per_m2": 2.76, "asymmetry": 0.04, "isotope": "2H", "quadrupole_coupling_size_MHz": 0.191, "highest_NQR_line_MHz": 0.145}, "H17": {"Vzz_1e21_V_per_m2": 2.81, "asymmetry": 0.02, "isotope": "2H", "quadrupole_coupling_size_MHz": 0.194, "highest_NQR_line_MHz": 0.147}, "O1": {"Vzz_1e21_V_per_m2": -13.7, "asymmetry": 0.37, "isotope": "17O", "quadrupole_coupling_size_MHz": 8.47, "highest_NQR_line_MHz": 2.48}, "O2": {"Vzz_1e21_V_per_m2": -11.7, "asymmetry": 0.62, "isotope": "17O", "quadrupole_coupling_size_MHz": 7.26, "highest_NQR_line_MHz": 2.05}, "N": {"Vzz_1e21_V_per_m2": -2.86, "asymmetry": 0.8, "Vzz_axis": "at 53° to the line to its nearest atom, an H", "isotope": "14N", "quadrupole_coupling_size_MHz": 1.41, "highest_NQR_line_MHz": 1.34}}}, "structure": {"cell": {"a": 5.371, "b": 9.571, "c": 8.259, "beta": 101.58}, "sites": [["C", "2a", 0.0151, 0, 0.2289], ["C", "2a", 0.0671, 0.7567, 0.1342], ["C", "2a", 0.1803, 0.8703, 0.2544], ["C", "2a", 0.3403, 0.8592, 0.7287], ["C", "2a", 0.3641, 0.9072, 0.5546], ["C", "2a", 0.3584, 0.4065, 0.4674], ["C", "2a", 0.4414, 0.9716, 0.8553], ["C", "2a", 0.4753, 0.7213, 0.7792], ["H", "2a", 0.0139, 0.0415, 0.1057], ["H", "2a", 0.0183, 0.8082, 0.453], ["H", "2a", 0.0674, 0.7906, 0.0081], ["H", "2a", 0.0795, 0.0824, 0.3186], ["H", "2a", 0.1299, 0.2374, 0.8563], ["H", "2a", 0.1726, 0.6593, 0.1588], ["H", "2a", 0.1791, 0.4721, 0.764], ["H", "2a", 0.1356, 0.8477, 0.7234], ["H", "2a", 0.2792, 0.7163, 0.433], ["H", "2a", 0.2884, 0.013, 0.5363], ["H", "2a", 0.3195, 0.2355, 0.2032], ["H", "2a", 0.3742, 0.8935, 0.2403], ["H", "2a", 0.3666, 0.0744, 0.8142], ["H", "2a", 0.3516, 0.476, 0.1244], ["H", "2a", 0.39, 0.9482, 0.9738], ["H", "2a", 0.4203, 0.6395, 0.687], ["H", "2a", 0.4328, 0.6849, 0.8961], ["O", "2a", 0.2287, 0.5132, 0.4218], ["O", "2a", 0.2817, 0.296, 0.5259], ["N", "2a", 0.2048, 0.8163, 0.4278]], "relaxed_in": "r²SCAN+rVV10", "starting_structure": "a measured one from the Crystallography Open Database"}, "ground_state": {"method": "r²SCAN+rVV10", "program": "dft", "energy_above_hull_meV_per_atom": 71, "magnetic_order": "none"}, "notes_on_the_results": {"notes": ["By Löwdin's projections, N's p orbital along the axis of Vzz holds 1.42 electrons, and the two across it 1.27 each on average. These counts move charge from anions to cations, so they compare only between sites with like neighbours, and to about 0.03 electron. In our tests an imbalance of under 0.2 electron followed the gradient poorly.", "Where the asymmetry is near 1, Vzz's sign and axis say little."]}, "run_times": {"this_property": ["r²SCAN+rVV10 single point with electric field gradients (56 atoms, 108 k-points): 18 s on 16 vCPUs (AMD EPYC).", "r²SCAN+rVV10 single point (56 atoms, 108 k-points): 37 s on 16 vCPUs (AMD EPYC).", "Together these used 15 vCPU-minutes."]}}